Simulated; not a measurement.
{"formula": "Hg3O2Cl2", "space_group": "P2_1/c", "property": "elastic stiffness", "method": {"name": "r²SCAN, from the stresses under strains of about 1% with the atoms relaxed, at 0 K", "program": "dft", "known_error": "In our tests of r²SCAN on semiconductors and insulators without moments, the bulk modulus was typically 6% from the measured one (167 crystals), and the shear modulus 4%, mostly too high (57)."}, "notes": ["The constants are the independent ones, in Voigt's notation, with x along a and y in the plane of a and b.", "The first three moduli are a polycrystal's, as Hill's means of Reuss's and Voigt's bounds, and they give the sound speeds and the Debye temperature. The hydrostatic bulk modulus is a single crystal's, in the limit of zero pressure. The minimum conductivity is Cahill's estimate of what vibrations alone would carry in the same solid fully disordered, at high temperature, and isn't the crystal's.", "An elastically stable crystal can still have unstable vibrations.", "The values leave out spin–orbit coupling."], "values": {"bulk_modulus_GPa": 60.5, "shear_modulus_GPa": 14.3, "young_modulus_GPa": 39.7, "poisson_ratio": 0.39, "elastically_stable": true, "elastic_constants_GPa": {"C11": 82.4, "C12": 48.0, "C13": 43.0, "C22": 83.8, "C23": 55.2, "C33": 88.4, "C44": 9.4, "C55": 12.5, "C66": 17.7, "C15": -0.1, "C25": -4.7, "C35": -1.7, "C46": -3.2}, "density_g_per_cm3": 8.43, "hydrostatic_bulk_modulus_GPa": 60.1, "bulk_modulus_bounds_GPa": [60.1, 60.8], "shear_modulus_bounds_GPa": [13.4, 15.1], "universal_anisotropy_index": 0.66, "bulk_over_shear_modulus": 4.23, "young_moduli_along_x_y_z_GPa": [52.0, 40.8, 49.6], "linear_compressibilities_along_x_y_z_per_TPa": [6.61, 4.97, 5.04], "longitudinal_sound_speed_km_per_s": 3.07, "transverse_sound_speed_km_per_s": 1.3, "mean_sound_speed_km_per_s": 1.47, "debye_temperature_K": 162, "minimum_lattice_thermal_conductivity_W_per_m_K": 0.43}, "measured": ["Measured: density 8.53 g/cm³ (monoclinic, black form).", "Measured: density 8.53 g/cm³ (black monoclinic)."], "structure": {"cell": {"a": 6.314, "b": 6.947, "c": 6.903, "beta": 113.52}, "sites": [["Hg", "2a", 0, 0, 0], ["Hg", "4e", 0.4188, 0.1388, 0.7643], ["O", "4e", 0.3283, 0.1039, 0.0625], ["Cl", "4e", 0.2161, 0.6234, 0.9523]], "relaxed_in": "r²SCAN", "starting_structure": "a calculated one from the Materials Project"}, "ground_state": {"method": "r²SCAN", "program": "dft", "energy_above_hull_meV_per_atom": 9, "magnetic_order": "none"}, "notes_on_the_results": {"notes": ["The remaining notes are on the crystal's structure and ground state.", "Another structure of this formula, a measured one (COD 2106236) in space group P2_1/c too but with its atoms arranged differently, lies 8 meV per atom below the crystal.", "At its size, the gap in r²SCAN is typically 20 to 40% too narrow, by our tests, and can be under half the real one."]}, "run_times": {"this_property": ["r²SCAN relaxation in a fixed cell for the elastic constants, 9 runs (14 atoms, 180 k-points): from 23 s (4 steps) to 58 s (6 steps) on 16 vCPUs (AMD EPYC), summing to 5.8 min.", "r²SCAN single point for the elastic constants (14 atoms, 180 k-points): 12 s on 16 vCPUs (AMD EPYC).", "Together these used 97 vCPU-minutes."]}}